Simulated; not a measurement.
{"formula": "Ba6PdAu", "space_group": "R-3", "property": "orbital make-up of the electronic states", "method": {"name": "r²SCAN, with Löwdin's projections of the states", "program": "our DFT code", "known_error": "In our tests on 61 crystals, our DFT code and VASP agreed within 0.05 eV on a centre and 1 point on a share nine times in ten, but another choice of orbitals often changes a share by 10 to 60% of itself, and typically moves a centre by 0.1 eV, or by 0.3 for an early metal's d and 0.7 for a metal's p."}, "notes": ["Our DFT code projects the states on free atoms' orbitals, made orthogonal by Löwdin's method, and our own script averages over energy, so counts and shares are approximate.", "The values leave out spin–orbit coupling.", "The remaining notes are on the crystal's structure and ground state.", "r²SCAN can give a metal moments that are too large, or that the real one lacks, and can choose the wrong order."], "caution": "Some of these results are doubtful; see the notes after them.", "values": {"filled_shells": null, "shares_at_the_fermi_level_percent": null}, "structure": {"cell": {"a": 7.987, "c": 22.85}, "sites": [["Ba", "18f", 0.0067, 0.3269, 0.0819], ["Pd", "3a", 0, 0, 0], ["Au", "3b", 0, 0, 0.5]], "relaxed_in": "r²SCAN", "starting_structure": "a calculated one from the Open Quantum Materials Database"}, "ground_state": {"method": "r²SCAN", "program": "our DFT code", "energy_above_hull_meV_per_atom": 5, "magnetic_order": "ferromagnetic", "kind_of_order_is_decided_in_this_method": false}, "notes_on_the_results": {"notes": ["A run for this analysis departs from the ground state's: a moment differs by 0.58 μB. So one of the two isn't converged, or they are in different states. For that reason its figures, which follow, don't count as the crystal's values. Filled states per atom, of the shells that this analysis covers, with their centre, and in brackets their mean energies around the 10% and the 90% mark: Ba 5p, 6.0 electrons at −14.57 eV (−14.73 to −14.45); Pd 4d, 9.7 electrons at −2.96 eV (−3.01 to −2.88); Au 5d, 9.8 electrons at −4.80 eV (−4.82 to −4.78). Energies are from the Fermi level, and states are counted down to −12 eV, or −17 for Ba 5p. A shell may have gaps between its marks, and a little weight in a distant band can pull either one far out.", "A run for this analysis departs from the ground state's: a moment differs by 0.58 μB. So one of the two isn't converged, or they are in different states. For that reason its figures, which follow, don't count as the crystal's values. States at the Fermi level, per eV and per atom of each element: Ba 5d 0.759, Pd 4d 0.043 and Au 5d 0.022. So the states there are 77% Ba 5d, 1% Pd 4d and 22% in other orbitals. The d shell of Ba is wide enough to take in part of its neighbours' states, so its share can be too high. All the states, of both spins, per eV and atom: 0.740 at the Fermi level. Below it they average 1.029 over 0.3 eV and 0.750 over 1.5 eV, and above it 0.780 and 1.595. Within 1.5 eV of the Fermi level, and averaged over about 0.1 eV, that density is highest (2.55) at +0.85 eV, and stays above half of that from +0.48 to +1.43 eV. Unaveraged, it is under 0.002, as in a gap or a very light band, from about −2.07 to −1.47 eV.", "The remaining notes are on the crystal's structure and ground state.", "The magnetic order is undecided, since no order with opposed spins was tried."]}, "run_times": {"this_property": ["Our DFT code, r²SCAN single point with density of states, 4 runs (8 atoms, 10×10×10 k-mesh for the density of states, spin-polarised): from 2.0 min (6×6×6 k-mesh) to 4.5 min (8×8×8 k-mesh) on 16 vCPUs (AMD EPYC), summing to 13 min.", "Of these, the runs added for the analysis of the shells (methods run: r²SCAN) used 1.7 vCPU-hours.", "Of these, the runs added for the analysis of the Fermi level (methods run: r²SCAN) used 1.7 vCPU-hours.", "A calculation may also rest on runs that weren't added for it."]}}